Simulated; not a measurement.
{"material": "amorphous Ta₀.₆Si₀.₄O₂.₃ on Ge", "family": "amorphous insulators on silicon, germanium and other cubic channels", "design": {"channel": "Ge", "host": "Ta", "guest": "Si", "share": 0.4, "nitrogen": 0}, "what": "one periodic stack of amorphous Ta₀.₆Si₀.₄O₂.₃ and Ge(001), with two interfaces", "formula": "Ta24Ge88O108Si16", "method": "A stack is periodic, with two abrupt interfaces on Ge(001), and has no native oxide, interlayer, hydrogen or fixed charge. The insulator has just enough extra anions to take the electrons of the faces' cut bonds. The insulator was melted and quenched between the faces by the learned potential PET-MAD, with every mass set to 25 u, under restraints that keep the channel whole, its back bonds free of anions, the anions apart and the film unpolarised. Then r²SCAN relaxed it for up to about eight steps at one k-point, with the channel's inner planes held, and lined up the two sides by the potentials at their atoms. The insulator's edges are medians over 6 cells of the glass alone, which PET-MAD quenched and r²SCAN relaxed. They are from PBE0 with 1/ε∞ of exact exchange, in one snapshot of PET-MAD's zero-point and 300 K vibrations. The channel's edges are HSE06's at r²SCAN's lattice, with the valence edge raised as spin–orbit coupling raises r²SCAN's. The code is our DFT code, but for the channel's lattice and spin–orbit shift and the glass's ε∞, which are VASP's.", "check_against_measurements": {"summary": "This method failed its check, against internal photoemission from one group on 12 channels and photoemission from seven groups on silicon. Between channels, a change in the insulator's conduction edge over the channel's valence edge was 0.68 eV off (root mean square), where 0.5 was allowed and predicting no change gives 0.70. A change of insulator was 0.69 eV off for electrons, against 0.64, and 0.87 for holes, against 0.92. Without silica, both were about twice as far off as predicting no change. Against internal photoemission, the conduction edges of insulators other than silica lay 0.5 eV too low on silicon, on average, and 0.5 eV too high on germanium. Barriers for holes were 0.7 eV too high on average, and Al₂O₃'s and HfO₂'s on silicon 0.9 to 2.3 eV too high. Nine of the alloy channels weren't compared, SiGe among them. The channel's gap, which the barrier for electrons subtracts, is unchecked, as are the density, the permittivity and the bonds.", "properties": {}}, "caveats": ["The potential feels no long-range field, and it sets where the ions near the interface end up, and so the interface's dipole. Melting eight pairs again in r²SCAN moved their mean barriers by up to 0.7 eV, and the standard errors leave that out.", "A stack has a gap if r²SCAN gives it over 0.3 eV at its one k-point. The others are averaged in, and the mean is unsound if they are the majority.", "By our own rule, a cell is partly crystallised if its cations' strongest Bragg peak is over half a perfect crystal's. Glassy ones have 0.15 to 0.4 of it, and some lie between.", "The hybrid's gaps of these glasses can miss those of real films by about 2 eV either way. Silica's is 9.9 eV against a measured 8.9 (Afanas'ev and Stesmans, 2000)."], "this_stack": {"electron_barrier_ev": 2.338, "hole_barrier_ev": 3.425, "r2scan_gap_at_one_k_point_ev": 0.569}, "mean_of_all_stacks": {"electron_barrier_ev": 2.272, "hole_barrier_ev": 3.49, "percent_with_a_gap": 100.0}, "partly_crystallised": false, "strongest_bragg_peak_of_the_cations": 0.222, "mean_atom_of_the_channel_faces": {"bonds_to_insulator_anions": 2.062, "bonds_to_insulator_cations": 0.0, "bonds_along_the_face": 0.0, "share_with_under_four_bonds": 0.062}, "largest_force_left_ev_angstrom": 0.04, "quench_ps": 13.8, "structure_from_learned_potential": {"lattice_angstrom": [[11.361, 0.0, 0.0], [0.0, 11.361, 0.0], [0.0, 0.0, 33.029]], "sites_fractional": [["Ge", 0.9481, 0.9366, 0.4343], ["Ge", 0.2824, 0.2623, 0.429], ["Ge", 0.0162, 0.5328, 0.4319], ["Ge", 0.2417, 0.7249, 0.4275], ["Ge", 0.5167, 0.038, 0.4297], ["Ge", 0.7469, 0.2191, 0.4257], ["Ge", 0.5021, 0.4722, 0.4329], ["Ge", 0.7096, 0.715, 0.4301], ["Ge", 0.1214, 0.3716, 0.3923], ["Ge", 0.3812, 0.1321, 0.3814], ["Ge", 0.1251, 0.8805, 0.3917], ["Ge", 0.3806, 0.6071, 0.3882], ["Ge", 0.6339, 0.3674, 0.3865], ["Ge", 0.8878, 0.1024, 0.3872], ["Ge", 0.6175, 0.876, 0.3907], ["Ge", 0.8743, 0.6345, 0.3876], ["Ge", 0.9991, 0.2469, 0.3465], ["Ge", 0.2496, 0.9987, 0.3451], ["Ge", 0.0046, 0.7566, 0.3451], ["Ge", 0.2452, 0.4942, 0.3456], ["Ge", 0.5068, 0.255, 0.3416], ["Ge", 0.7468, 0.9954, 0.345], ["Ge", 0.496, 0.7473, 0.3463], ["Ge", 0.7532, 0.5013, 0.3453], ["Ge", 0.125, 0.125, 0.301], ["Ge", 0.375, 0.375, 0.301], ["Ge", 0.125, 0.625, 0.301], ["Ge", 0.375, 0.875, 0.301], ["Ge", 0.625, 0.125, 0.301], ["Ge", 0.875, 0.375, 0.301], ["Ge", 0.625, 0.625, 0.301], ["Ge", 0.875, 0.875, 0.301], ["Ge", 0.0, 0.0, 0.258], ["Ge", 0.25, 0.25, 0.258], ["Ge", 0.0, 0.5, 0.258], ["Ge", 0.25, 0.75, 0.258], ["Ge", 0.5, 0.0, 0.258], ["Ge", 0.75, 0.25, 0.258], ["Ge", 0.5, 0.5, 0.258], ["Ge", 0.75, 0.75, 0.258], ["Ge", 0.125, 0.375, 0.215], ["Ge", 0.375, 0.125, 0.215], ["Ge", 0.125, 0.875, 0.215], ["Ge", 0.375, 0.625, 0.215], ["Ge", 0.625, 0.375, 0.215], ["Ge", 0.875, 0.125, 0.215], ["Ge", 0.625, 0.875, 0.215], ["Ge", 0.875, 0.625, 0.215], ["Ge", 0.0, 0.25, 0.172], ["Ge", 0.25, 0.0, 0.172], ["Ge", 0.0, 0.75, 0.172], ["Ge", 0.25, 0.5, 0.172], ["Ge", 0.5, 0.25, 0.172], ["Ge", 0.75, 0.0, 0.172], ["Ge", 0.5, 0.75, 0.172], ["Ge", 0.75, 0.5, 0.172], ["Ge", 0.125, 0.125, 0.129], ["Ge", 0.375, 0.375, 0.129], ["Ge", 0.125, 0.625, 0.129], ["Ge", 0.375, 0.875, 0.129], ["Ge", 0.625, 0.125, 0.129], ["Ge", 0.875, 0.375, 0.129], ["Ge", 0.625, 0.625, 0.129], ["Ge", 0.875, 0.875, 0.129], ["Ge", 0.998, 0.0068, 0.0843], ["Ge", 0.2478, 0.2505, 0.0852], ["Ge", 0.0043, 0.5, 0.086], ["Ge", 0.2491, 0.7522, 0.0867], ["Ge", 0.5049, 0.9975, 0.0846], ["Ge", 0.747, 0.2541, 0.0857], ["Ge", 0.4959, 0.5048, 0.0847], ["Ge", 0.7523, 0.7485, 0.0863], ["Ge", 0.1273, 0.3806, 0.0409], ["Ge", 0.3812, 0.1291, 0.044], ["Ge", 0.1509, 0.9001, 0.045], ["Ge", 0.3529, 0.6164, 0.0418], ["Ge", 0.6386, 0.3945, 0.0434], ["Ge", 0.8524, 0.1173, 0.0408], ["Ge", 0.6214, 0.8605, 0.041], ["Ge", 0.8901, 0.6345, 0.0452], ["Ge", 0.9858, 0.2499, 0.0051], ["Ge", 0.2926, 0.9956, 0.9931], ["Ge", 0.0201, 0.7759, 0.0091], ["Ge", 0.2818, 0.4522, 0.9877], ["Ge", 0.5075, 0.2615, 0.0054], ["Ge", 0.7724, 0.9473, 0.9953], ["Ge", 0.4644, 0.7569, 0.0014], ["Ge", 0.7591, 0.5388, 0.9963], ["O", 0.211, 0.1195, 0.6736], ["Si", 0.2958, 0.29, 0.8259], ["Ta", 0.4963, 0.4276, 0.8449], ["O", 0.8657, 0.3697, 0.8109], ["Si", 0.9216, 0.4914, 0.5251], ["Ta", 0.195, 0.453, 0.8986], ["Si", 0.3498, 0.1407, 0.6602], ["O", 0.5434, 0.8204, 0.7012], ["O", 0.0171, 0.4119, 0.7503], ["O", 0.3859, 0.3623, 0.4491], ["O", 0.2518, 0.3684, 0.7896], ["O", 0.556, 0.0958, 0.869], ["O", 0.6353, 0.1276, 0.4462], ["O", 0.5654, 0.9643, 0.7784], ["O", 0.9728, 0.9518, 0.5601], ["O", 0.9861, 0.0142, 0.4806], ["Si", 0.3227, 0.0788, 0.4976], ["Ta", 0.761, 0.6582, 0.7269], ["Ta", 0.7911, 0.7517, 0.8299], ["O", 0.5666, 0.4587, 0.4834], ["O", 0.7256, 0.7503, 0.8845], ["Ta", 0.7156, 0.344, 0.766], ["Ta", 0.5995, 0.2038, 0.91], ["Ta", 0.2485, 0.9349, 0.783], ["O", 0.0359, 0.5487, 0.5499], ["O", 0.3239, 0.5201, 0.9362], ["Si", 0.8263, 0.2627, 0.5182], ["Si", 0.9049, 0.009, 0.5208], ["Ta", 0.2366, 0.475, 0.653], ["O", 0.8617, 0.4321, 0.9785], ["O", 0.3643, 0.9062, 0.744], ["O", 0.1359, 0.6223, 0.4463], ["O", 0.3712, 0.1602, 0.6123], ["O", 0.9763, 0.0433, 0.6905], ["O", 0.4397, 0.2568, 0.8217], ["O", 0.8192, 0.273, 0.469], ["Ta", 0.0642, 0.1179, 0.8418], ["O", 0.4359, 0.3977, 0.9851], ["O", 0.2648, 0.9666, 0.5194], ["O", 0.5201, 0.1752, 0.961], ["O", 0.3177, 0.7758, 0.4706], ["O", 0.8872, 0.435, 0.8896], ["Si", 0.9583, 0.3114, 0.7763], ["O", 0.951, 0.7505, 0.8197], ["O", 0.4297, 0.0317, 0.6764], ["O", 0.2621, 0.3425, 0.6239], ["O", 0.3427, 0.7673, 0.6543], ["O", 0.0654, 0.0866, 0.8992], ["O", 0.8929, 0.1064, 0.8403], ["Ta", 0.1135, 0.6683, 0.8276], ["O", 0.0118, 0.5314, 0.8323], ["O", 0.1656, 0.5918, 0.7688], ["O", 0.2203, 0.3396, 0.9511], ["O", 0.3646, 0.0122, 0.8155], ["Ta", 0.3494, 0.2895, 0.5737], ["Si", 0.0542, 0.6975, 0.9225], ["O", 0.7365, 0.667, 0.9648], ["O", 0.7012, 0.3002, 0.5376], ["O", 0.6871, 0.1457, 0.8028], ["O", 0.9316, 0.3504, 0.5323], ["O", 0.653, 0.7989, 0.5572], ["O", 0.4042, 0.6283, 0.7288], ["O", 0.1017, 0.1464, 0.9918], ["O", 0.7482, 0.4928, 0.7484], ["Ta", 0.3272, 0.5115, 0.7593], ["Si", 0.7784, 0.76, 0.9298], ["Ta", 0.5085, 0.5039, 0.9362], ["O", 0.0822, 0.5555, 0.9236], ["Ta", 0.5109, 0.9643, 0.7212], ["O", 0.787, 0.5795, 0.8363], ["O", 0.2256, 0.1789, 0.842], ["O", 0.1044, 0.7846, 0.5154], ["O", 0.7393, 0.1969, 0.9468], ["Si", 0.5417, 0.7237, 0.5736], ["O", 0.8515, 0.2546, 0.7497], ["O", 0.6438, 0.6241, 0.6912], ["O", 0.2402, 0.4523, 0.7125], ["O", 0.1514, 0.0017, 0.7407], ["O", 0.6805, 0.0295, 0.7048], ["O", 0.1964, 0.8148, 0.5834], ["O", 0.0476, 0.2226, 0.7958], ["O", 0.1956, 0.575, 0.6065], ["O", 0.2576, 0.6229, 0.533], ["O", 0.1075, 0.7475, 0.9649], ["O", 0.6258, 0.3887, 0.8126], ["O", 0.5297, 0.5532, 0.8825], ["O", 0.3883, 0.8767, 0.9779], ["O", 0.2336, 0.3996, 0.5512], ["O", 0.9679, 0.2618, 0.9494], ["Ta", 0.8173, 0.3412, 0.9306], ["O", 0.4663, 0.1473, 0.7524], ["Si", 0.7933, 0.0491, 0.8118], ["O", 0.1413, 0.9026, 0.6677], ["O", 0.4901, 0.3668, 0.566], ["O", 0.7191, 0.725, 0.7777], ["Ta", 0.4729, 0.6769, 0.6734], ["O", 0.6028, 0.6064, 0.4221], ["O", 0.8556, 0.013, 0.7681], ["O", 0.6639, 0.4471, 0.9487], ["O", 0.1088, 0.315, 0.8892], ["O", 0.11, 0.9821, 0.819], ["O", 0.4247, 0.7843, 0.5548], ["O", 0.0154, 0.7454, 0.6188], ["Si", 0.1214, 0.0227, 0.6931], ["O", 0.2173, 0.5696, 0.8563], ["Ta", 0.5135, 0.0916, 0.8101], ["Ta", 0.6214, 0.4509, 0.5351], ["O", 0.241, 0.1516, 0.465], ["Ta", 0.2767, 0.7946, 0.5265], ["O", 0.8625, 0.1359, 0.5349], ["O", 0.4419, 0.0276, 0.476], ["O", 0.817, 0.8221, 0.7093], ["O", 0.2637, 0.076, 0.9472], ["O", 0.7585, 0.9206, 0.8294], ["Ta", 0.1775, 0.765, 0.6402], ["O", 0.1035, 0.7477, 0.88], ["O", 0.5459, 0.712, 0.6222], ["O", 0.5005, 0.3411, 0.9037], ["Si", 0.1806, 0.5315, 0.5582], ["O", 0.7891, 0.9296, 0.5115], ["O", 0.9375, 0.5207, 0.4774], ["O", 0.7431, 0.894, 0.9453], ["O", 0.9149, 0.8876, 0.9989], ["O", 0.2179, 0.7857, 0.8029], ["O", 0.6219, 0.2845, 0.7242], ["O", 0.3512, 0.1801, 0.5315], ["O", 0.9171, 0.7323, 0.9239], ["Ta", 0.1386, 0.1871, 0.9368], ["Ta", 0.8327, 0.9818, 0.7142], ["O", 0.3953, 0.5345, 0.656], ["O", 0.1601, 0.6504, 0.6826], ["O", 0.4433, 0.3925, 0.746], ["O", 0.3241, 0.3802, 0.8645], ["O", 0.4059, 0.2534, 0.6845], ["O", 0.782, 0.5176, 0.5362], ["O", 0.508, 0.6483, 0.9638], ["O", 0.7115, 0.3022, 0.8844], ["O", 0.422, 0.5292, 0.8103], ["O", 0.9227, 0.6184, 0.7173], ["O", 0.0671, 0.4536, 0.6685], ["Si", 0.4774, 0.2701, 0.726], ["Ta", 0.0174, 0.7932, 0.5634], ["O", 0.5572, 0.5902, 0.5569], ["Si", 0.7542, 0.7956, 0.5234], ["O", 0.7151, 0.7261, 0.4831], ["Ta", 0.0688, 0.5374, 0.7176], ["Si", 0.8843, 0.4805, 0.8431], ["O", 0.872, 0.7366, 0.5429]]}, "structure_after_r2scan": {"lattice_angstrom": [[11.361, 0.0, 0.0], [0.0, 11.361, 0.0], [0.0, 0.0, 33.029]], "sites_fractional": [["Ge", 0.942, 0.9308, 0.4371], ["Ge", 0.2785, 0.2608, 0.4281], ["Ge", 0.0149, 0.5319, 0.4308], ["Ge", 0.2382, 0.7254, 0.4271], ["Ge", 0.5134, 0.0366, 0.4291], ["Ge", 0.746, 0.215, 0.4264], ["Ge", 0.5019, 0.469, 0.433], ["Ge", 0.7043, 0.7137, 0.4301], ["Ge", 0.119, 0.3701, 0.3919], ["Ge", 0.379, 0.1307, 0.3811], ["Ge", 0.1212, 0.8843, 0.3916], ["Ge", 0.3783, 0.609, 0.3873], ["Ge", 0.6349, 0.3656, 0.386], ["Ge", 0.8899, 0.1001, 0.3872], ["Ge", 0.6152, 0.875, 0.3903], ["Ge", 0.8719, 0.634, 0.3877], ["Ge", 0.9974, 0.2459, 0.3461], ["Ge", 0.2483, 0.997, 0.3448], ["Ge", 0.0035, 0.7565, 0.3455], ["Ge", 0.2442, 0.493, 0.3457], ["Ge", 0.5058, 0.2535, 0.342], ["Ge", 0.7463, 0.9956, 0.3453], ["Ge", 0.495, 0.7468, 0.3457], ["Ge", 0.7529, 0.5011, 0.3451], ["Ge", 0.125, 0.125, 0.301], ["Ge", 0.375, 0.375, 0.301], ["Ge", 0.125, 0.625, 0.301], ["Ge", 0.375, 0.875, 0.301], ["Ge", 0.625, 0.125, 0.301], ["Ge", 0.875, 0.375, 0.301], ["Ge", 0.625, 0.625, 0.301], ["Ge", 0.875, 0.875, 0.301], ["Ge", 0.0, 0.0, 0.258], ["Ge", 0.25, 0.25, 0.258], ["Ge", 0.0, 0.5, 0.258], ["Ge", 0.25, 0.75, 0.258], ["Ge", 0.5, 0.0, 0.258], ["Ge", 0.75, 0.25, 0.258], ["Ge", 0.5, 0.5, 0.258], ["Ge", 0.75, 0.75, 0.258], ["Ge", 0.125, 0.375, 0.215], ["Ge", 0.375, 0.125, 0.215], ["Ge", 0.125, 0.875, 0.215], ["Ge", 0.375, 0.625, 0.215], ["Ge", 0.625, 0.375, 0.215], ["Ge", 0.875, 0.125, 0.215], ["Ge", 0.625, 0.875, 0.215], ["Ge", 0.875, 0.625, 0.215], ["Ge", 0.0, 0.25, 0.172], ["Ge", 0.25, 0.0, 0.172], ["Ge", 0.0, 0.75, 0.172], ["Ge", 0.25, 0.5, 0.172], ["Ge", 0.5, 0.25, 0.172], ["Ge", 0.75, 0.0, 0.172], ["Ge", 0.5, 0.75, 0.172], ["Ge", 0.75, 0.5, 0.172], ["Ge", 0.125, 0.125, 0.129], ["Ge", 0.375, 0.375, 0.129], ["Ge", 0.125, 0.625, 0.129], ["Ge", 0.375, 0.875, 0.129], ["Ge", 0.625, 0.125, 0.129], ["Ge", 0.875, 0.375, 0.129], ["Ge", 0.625, 0.625, 0.129], ["Ge", 0.875, 0.875, 0.129], ["Ge", 0.9968, 0.0076, 0.0842], ["Ge", 0.2461, 0.2502, 0.0853], ["Ge", 0.0037, 0.5013, 0.0861], ["Ge", 0.2484, 0.7521, 0.0865], ["Ge", 0.5039, 0.9973, 0.0847], ["Ge", 0.7462, 0.2544, 0.0857], ["Ge", 0.4946, 0.5043, 0.0848], ["Ge", 0.7513, 0.7497, 0.0862], ["Ge", 0.1214, 0.3769, 0.0406], ["Ge", 0.3784, 0.1279, 0.0436], ["Ge", 0.1489, 0.9, 0.0446], ["Ge", 0.3514, 0.6147, 0.0413], ["Ge", 0.6374, 0.3953, 0.0427], ["Ge", 0.8482, 0.1161, 0.0402], ["Ge", 0.6187, 0.8596, 0.0402], ["Ge", 0.8915, 0.6379, 0.045], ["Ge", 0.9821, 0.245, 0.0056], ["Ge", 0.2908, 0.9935, 0.9932], ["Ge", 0.0178, 0.7797, 0.008], ["Ge", 0.2761, 0.4487, 0.9885], ["Ge", 0.5055, 0.261, 0.0061], ["Ge", 0.7701, 0.944, 0.9952], ["Ge", 0.4619, 0.7541, 0.0012], ["Ge", 0.7614, 0.5376, 0.9988], ["O", 0.2, 0.1137, 0.672], ["Si", 0.2844, 0.2863, 0.8251], ["Ta", 0.4868, 0.4218, 0.8445], ["O", 0.8543, 0.3632, 0.809], ["Si", 0.9189, 0.4896, 0.5239], ["Ta", 0.1891, 0.4496, 0.8996], ["Si", 0.3391, 0.1362, 0.6594], ["O", 0.5324, 0.8158, 0.7008], ["O", 0.0055, 0.4017, 0.7483], ["O", 0.3825, 0.3627, 0.4471], ["O", 0.2397, 0.3647, 0.7889], ["O", 0.5441, 0.0917, 0.8685], ["O", 0.6316, 0.1262, 0.4453], ["O", 0.5516, 0.9579, 0.778], ["O", 0.9682, 0.9456, 0.5603], ["O", 0.9803, 0.0153, 0.4817], ["Si", 0.319, 0.0779, 0.4969], ["Ta", 0.7525, 0.6542, 0.7267], ["Ta", 0.7774, 0.7434, 0.8305], ["O", 0.5663, 0.4505, 0.4834], ["O", 0.716, 0.7414, 0.8856], ["Ta", 0.7041, 0.3388, 0.764], ["Ta", 0.5899, 0.2004, 0.9094], ["Ta", 0.2377, 0.9284, 0.7821], ["O", 0.0326, 0.5503, 0.5485], ["O", 0.3161, 0.5163, 0.9368], ["Si", 0.8249, 0.2606, 0.5197], ["Si", 0.9003, 0.0085, 0.5222], ["Ta", 0.2272, 0.4699, 0.6524], ["O", 0.8567, 0.4323, 0.9766], ["O", 0.3537, 0.9021, 0.7433], ["O", 0.1347, 0.621, 0.445], ["O", 0.3637, 0.1577, 0.6117], ["O", 0.9664, 0.0395, 0.6899], ["O", 0.4275, 0.2515, 0.8212], ["O", 0.8161, 0.2657, 0.4705], ["Ta", 0.0528, 0.1103, 0.8414], ["O", 0.4302, 0.3941, 0.9851], ["O", 0.2615, 0.966, 0.519], ["O", 0.5181, 0.1742, 0.9619], ["O", 0.3147, 0.7754, 0.4701], ["O", 0.8823, 0.4235, 0.8875], ["Si", 0.9458, 0.3024, 0.7748], ["O", 0.9362, 0.745, 0.8204], ["O", 0.4196, 0.0277, 0.6758], ["O", 0.2528, 0.3388, 0.6226], ["O", 0.3339, 0.7611, 0.6538], ["O", 0.058, 0.0842, 0.899], ["O", 0.8814, 0.0962, 0.8405], ["Ta", 0.1016, 0.6635, 0.8276], ["O", 1.0, 0.5266, 0.8291], ["O", 0.1547, 0.5857, 0.7674], ["O", 0.2128, 0.3361, 0.9523], ["O", 0.3522, 0.0075, 0.8147], ["Ta", 0.3445, 0.2873, 0.573], ["Si", 0.0452, 0.6937, 0.9223], ["O", 0.7284, 0.6607, 0.9661], ["O", 0.7005, 0.299, 0.5395], ["O", 0.6761, 0.1357, 0.8026], ["O", 0.9313, 0.3494, 0.5321], ["O", 0.6506, 0.7987, 0.5584], ["O", 0.3954, 0.6229, 0.7283], ["O", 0.0965, 0.1413, 0.9917], ["O", 0.7377, 0.4867, 0.7466], ["Ta", 0.3176, 0.5074, 0.7592], ["Si", 0.7693, 0.7533, 0.9308], ["Ta", 0.5032, 0.4985, 0.9369], ["O", 0.0745, 0.5522, 0.9233], ["Ta", 0.5015, 0.9602, 0.7206], ["O", 0.7748, 0.5703, 0.8363], ["O", 0.2128, 0.1754, 0.8408], ["O", 0.1013, 0.7837, 0.5136], ["O", 0.7353, 0.1908, 0.9441], ["Si", 0.5382, 0.7218, 0.5734], ["O", 0.8389, 0.2456, 0.7481], ["O", 0.6353, 0.6206, 0.6907], ["O", 0.2312, 0.4484, 0.712], ["O", 0.1413, 0.9974, 0.7399], ["O", 0.6694, 0.0246, 0.705], ["O", 0.1913, 0.8109, 0.5826], ["O", 0.0336, 0.2134, 0.7949], ["O", 0.1912, 0.5716, 0.6056], ["O", 0.2543, 0.6217, 0.532], ["O", 0.102, 0.747, 0.9635], ["O", 0.6126, 0.3803, 0.8105], ["O", 0.5223, 0.5444, 0.8824], ["O", 0.3854, 0.8745, 0.9779], ["O", 0.229, 0.3981, 0.55], ["O", 0.9615, 0.2585, 0.9501], ["Ta", 0.809, 0.3375, 0.9301], ["O", 0.4573, 0.143, 0.7521], ["Si", 0.7818, 0.0396, 0.8118], ["O", 0.1306, 0.8967, 0.6671], ["O", 0.4854, 0.3651, 0.5662], ["O", 0.7075, 0.7159, 0.7774], ["Ta", 0.4642, 0.6711, 0.6729], ["O", 0.5992, 0.603, 0.4226], ["O", 0.8448, 0.0033, 0.7682], ["O", 0.6549, 0.4362, 0.9476], ["O", 0.1036, 0.3123, 0.8904], ["O", 0.0999, 0.975, 0.8188], ["O", 0.4223, 0.7822, 0.5537], ["O", 0.0095, 0.737, 0.6166], ["Si", 0.1106, 0.0176, 0.6923], ["O", 0.205, 0.5655, 0.8559], ["Ta", 0.5021, 0.0864, 0.8099], ["Ta", 0.6191, 0.4479, 0.5354], ["O", 0.2374, 0.1498, 0.4641], ["Ta", 0.2731, 0.7945, 0.5262], ["O", 0.8618, 0.1353, 0.5377], ["O", 0.4384, 0.0273, 0.4755], ["O", 0.8071, 0.818, 0.7094], ["O", 0.2589, 0.0725, 0.9471], ["O", 0.7433, 0.9124, 0.8296], ["Ta", 0.1689, 0.7596, 0.6395], ["O", 0.091, 0.744, 0.8793], ["O", 0.5382, 0.7078, 0.6218], ["O", 0.4862, 0.334, 0.9033], ["Si", 0.1775, 0.5302, 0.5572], ["O", 0.7827, 0.9323, 0.512], ["O", 0.9351, 0.5169, 0.4761], ["O", 0.7348, 0.8871, 0.946], ["O", 0.9157, 0.8919, 0.9956], ["O", 0.2061, 0.7782, 0.8015], ["O", 0.6102, 0.2805, 0.722], ["O", 0.3472, 0.1798, 0.5305], ["O", 0.9074, 0.7232, 0.925], ["Ta", 0.1327, 0.1828, 0.9369], ["Ta", 0.8224, 0.978, 0.7139], ["O", 0.3871, 0.5288, 0.6558], ["O", 0.1488, 0.6454, 0.6816], ["O", 0.4321, 0.3874, 0.7456], ["O", 0.3139, 0.3779, 0.8633], ["O", 0.3921, 0.2489, 0.6845], ["O", 0.7798, 0.5161, 0.5349], ["O", 0.501, 0.6454, 0.9626], ["O", 0.698, 0.3016, 0.8836], ["O", 0.4133, 0.5246, 0.8099], ["O", 0.9146, 0.6131, 0.7179], ["O", 0.0596, 0.4474, 0.6676], ["Si", 0.4664, 0.2653, 0.7254], ["Ta", 0.0128, 0.7869, 0.5615], ["O", 0.5563, 0.5894, 0.5557], ["Si", 0.7475, 0.7976, 0.523], ["O", 0.7012, 0.7316, 0.483], ["Ta", 0.0601, 0.5301, 0.7174], ["Si", 0.8747, 0.4728, 0.8416], ["O", 0.8672, 0.7357, 0.5397]]}, "definitions": "The barrier for holes is the channel's valence edge less the insulator's, and that for electrons is the insulator's conduction edge less the channel's. By our own rule, the glass's valence edge passes over one filled level for every 20 anions, which in oxides usually puts it 0.2 to 0.7 eV under the highest, and with nitrogen can put it further. Its conduction edge passes over up to as many empty levels that are spread over fewer than ten atoms.", "run_times": ["r²SCAN and HSE06 on the channel's crystal in our DFT code (8 atoms): 44 s on 16 vCPUs (Intel Xeon).", "melt, quench and vibrations of the glass with PET-MAD, 6 runs (99 atoms): 1,942 to 2,043 s each on 4 vCPUs (AMD EPYC).", "r²SCAN relaxation of the glass in our DFT code, 6 runs (99 atoms): 217 to 488 s each on 16 vCPUs (AMD EPYC, Intel Xeon).", "levels of the glass in our DFT code, once with HSE06 and twice with dielectric-dependent PBE0, 6 runs (99 atoms): 219 to 528 s each on 16 vCPUs (AMD EPYC, Intel Xeon).", "melt and quench of the insulator on the channel with PET-MAD, 10 runs (236 atoms): 1,180 to 1,805 s each on 16 vCPUs (AMD EPYC).", "r²SCAN relaxation of the stack in our DFT code, 10 runs (236 atoms): 239 to 751 s each on 16 vCPUs (AMD EPYC, Intel Xeon)."]}